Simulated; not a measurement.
{"formula": "C14H11CsO4", "space_group": "C2/c", "property": "Bader charges", "method": {"name": "r²SCAN+rVV10, with Bader's analysis of the density", "program": "our DFT code", "known_error": "In our tests on over 100 crystals, our DFT code's and VASP's mean charges of an element differed by 0.01 e in the median, and by about 0.3 e at most, in perchlorates, where our DFT code's match a calculation with all the electrons."}, "notes": ["Sites are numbered by element in the order of the structure's list, and are given only where an element's atoms differ by 0.05 e or more.", "A Bader charge is not an oxidation state: in a salt it's usually smaller, and in an alloy it also counts how the atoms share the space.", "Our own script averages the atoms' charges, and gives any maximum of the density on a bond between two like atoms of a non-metal or metalloid to those atoms.", "The remaining notes are on the crystal's structure and ground state.", "The gap in r²SCAN+rVV10 is typically 20 to 30% too narrow, by our tests."], "structure": {"cell": {"a": 28.541, "b": 6.985, "c": 6.719, "beta": 100.69}, "sites": [["Cs", "4e", 0, 0.2264, 0.25], ["H", "4e", 0, 0.666, 0.25], ["H", "8f", 0.1033, 0.4402, 0.5253], ["H", "8f", 0.1448, 0.0414, 1.0088], ["H", "8f", 0.1862, 0.4524, 0.4658], ["H", "8f", 0.2285, 0.0563, 0.9551], ["H", "8f", 0.2494, 0.2608, 0.6848], ["C", "8f", 0.0694, 0.2288, 0.8098], ["C", "8f", 0.1191, 0.2394, 0.7706], ["C", "8f", 0.1308, 0.3554, 0.6179], ["C", "8f", 0.1545, 0.1306, 0.891], ["C", "8f", 0.1775, 0.3623, 0.5853], ["C", "8f", 0.2011, 0.1388, 0.8594], ["C", "8f", 0.2127, 0.2544, 0.7069], ["O", "8f", 0.0392, 0.3474, 0.7065], ["O", "8f", 0.0589, 0.114, 0.9346]], "relaxed_in": "r²SCAN+rVV10", "starting_structure": "a measured one from the Crystallography Open Database"}, "values": {"mean_charges_e": {"Cs": 0.92, "H": 0.12, "C": 0.21, "O": -1.27}, "charges_of_unlike_sites_e": {"H1": 0.65, "H2": 0.07, "H3": 0.1, "H4": 0.06, "H5": 0.05, "H6": 0.05, "C1": 1.69, "C2": -0.03, "C3": -0.04, "C4": -0.04, "C5": -0.04, "C6": -0.04, "C7": -0.06}, "mean_basin_volumes_Å3": {"Cs": 35.5, "H": 5.9, "C": 10.5, "O": 17.3}}, "ground_state": {"method": "r²SCAN+rVV10", "program": "our DFT code", "energy_above_hull_meV_per_atom": 146, "magnetic_order": "none"}, "notes_on_the_results": {"notes": ["The basins leave out 4% of the cell, where the density is under 0.001 electrons per bohr³."]}, "run_times": {"this_property": ["Our DFT code, r²SCAN+rVV10 single point with Bader charges (60 atoms, 64 k-points): 29 s on 16 vCPUs (AMD EPYC)."]}}